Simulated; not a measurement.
{"formula": "Ta5W4Mn", "space_group": "P4/mmm", "property": "relaxed structure and formation energy", "method": {"name": "r²SCAN", "program": "dft", "known_error": "On alloys and other crystals with few anions or none in our tests, it missed measured formation enthalpies by 0.05 eV per atom and volumes by 1.5% on average. Its competing phases and elements may have used any of our builds. Put on one zero, their energies agreed within 0.13 meV per atom in nine of ten, but about one magnetic run in fifty ended in another state."}, "notes": ["A learned potential took the relaxation's first steps, and DFT finished it. No distortion of lower symmetry was looked for, except any that an order of spins or orbitals brings, so the crystal may be unstable against one.", "The values with spin–orbit coupling rest on a further run, with no atom moved. All the others leave it out.", "The hull is built from a list of measured and predicted phases of these elements, in the same method. Most of those were relaxed by a learned potential and then loosely by DFT, which in a few left the potential's cell as it was.", "In our tests the cohesive energies of 22 transition metals missed by 0.4 eV per atom on average, and a compound carries its elements' errors in proportion.", "The states at the Fermi level are averaged over about 0.1 eV.", "A label such as Ta1 counts that element's sites, in the structure's order.", "The formation energy is relative to bcc Ta, bcc W and antiferromagnetic δ-Mn (lower in r²SCAN than its usual form).", "Our list of phases has no other structure of this formula, so none was compared."], "structure": {"cell": {"a": 3.192, "c": 16.004}, "sites": [["Ta", "1a", 0, 0, 0], ["Ta", "2g", 0, 0, 0.2039], ["Ta", "2g", 0, 0, 0.4066], ["W", "2h", 0.5, 0.5, 0.1016], ["W", "2h", 0.5, 0.5, 0.3048], ["Mn", "1d", 0.5, 0.5, 0.5]], "relaxed_in": "r²SCAN", "before_relaxation": {"source": "a calculated one from the Alexandria database", "space_group": "P4/mmm", "cell": {"a": 3.211, "c": 16.082}, "sites": [["Ta", "1a", 0, 0, 0], ["Ta", "2g", 0, 0, 0.2039], ["Ta", "2g", 0, 0, 0.4065], ["W", "2h", 0.5, 0.5, 0.1017], ["W", "2h", 0.5, 0.5, 0.3051], ["Mn", "1d", 0.5, 0.5, 0.5]]}}, "values": {"formation_energy_eV_per_atom": -0.082, "energy_above_hull_meV_per_atom": 30, "cohesive_energy_eV_per_atom": 7.57, "band_gap_eV": 0.0, "states_at_fermi_level_per_eV_per_atom": 0.57, "unenhanced_sommerfeld_coefficient_mJ_per_K2_per_mol_of_atoms": 1.33, "density_g_per_cm3": 17.26, "volume_Å3_per_atom": 16.3, "magnetic_order": "none", "formation_energy_with_spin_orbit_eV_per_atom": -0.082, "band_gap_with_spin_orbit_eV": 0.0, "states_at_fermi_level_with_spin_orbit_per_eV_per_atom": 0.56, "dimensions_of_bonding": 3, "is_polar": false, "nearest_neighbours_Å": {"Ta–Mn": 2.71, "Ta–W": 2.78}, "neighbours": {"Ta1": "8 W at 2.78 Å and 6 Ta (4 at 3.19 and 2 at 3.26 Å)", "Ta2": "8 W (4 at 2.78 and 4 at 2.79 Å) and 6 Ta (4 at 3.19, 1 at 3.25 and 1 at 3.26 Å)", "Ta3": "4 Mn at 2.71 Å, 4 W at 2.78 Å and 6 Ta (1 at 2.99, 4 at 3.19 and 1 at 3.25 Å)", "W1": "8 Ta (4 at 2.78 and 4 at 2.79 Å) and 6 W (4 at 3.19 and 2 at 3.25 Å)", "W2": "8 Ta at 2.78 Å, 1 Mn at 3.12 Å and 5 W (4 at 3.19 and 1 at 3.25 Å)", "Mn": "8 Ta at 2.71 Å and 2 W at 3.12 Å"}, "shortest_distances_of_other_pairs_Å": {"Mn–Mn": 3.19}, "lowest_mixture_of_other_formulas": [{"formula": "TaW", "space_group": "Imma", "share_of_atoms": 0.8, "formation_energy_eV_per_atom": -0.107, "structure_is_from": "OQMD"}, {"formula": "TaMn", "space_group": "Pm-3m", "share_of_atoms": 0.2, "formation_energy_eV_per_atom": -0.131, "structure_is_by_analogy": true}], "energy_above_that_mixture_meV_per_atom": 30}, "notes_on_the_results": {"notes": ["No lower state came from starting with parallel or opposed spins."]}, "run_times": {"relaxation_and_ground_state": ["The learned potential PET-OMat, first guess at the structure, which DFT may not use (10 atoms): 7 s on 4 vCPUs (Intel Xeon).", "r²SCAN single point, 8 runs (10 atoms): from 11 s (288 k-points, light settings) to 49 s (512 k-points, spin-polarised) on 4 vCPUs (AMD EPYC), summing to 3.1 min.", "r²SCAN single point, 8 runs (spin-polarised, light settings): from 11 s (20 atoms, 144 k-points) to 52 s (40 atoms, 72 k-points) on 16 vCPUs (AMD EPYC), summing to 2.8 min.", "r²SCAN relaxation, 3 runs (10 atoms): from 10 s (256 k-points, 5 steps) to 19 s (256 k-points, spin-polarised, 6 steps) on 16 vCPUs (AMD EPYC), summing to 42 s.", "r²SCAN single point (10 atoms, 288 k-points, spin-polarised, light settings): 60 s on 4 vCPUs (AMD EPYC).", "r²SCAN single point with band energies (10 atoms, 288 k-points, bands at 162 k-points): 10 s on 16 vCPUs (AMD EPYC).", "r²SCAN single point with density of states (10 atoms, 162 k-points, 1,296-point k-mesh for the density of states): 20 s on 4 vCPUs (AMD EPYC).", "r²SCAN+SOC single point with density of states (10 atoms, 162 k-points, 1,296-point k-mesh for the density of states): 27 s on 16 vCPUs (AMD EPYC).", "Together these used 84 vCPU-minutes."]}}